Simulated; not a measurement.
{"series": "C on Y's site in different crystals", "what_changes": "the host, in order of its band gap", "about": "These values are gathered from the members' own records, and the series may have further members that aren't given here. A pair of members is compared in the methods that have both. The methods disagree on it if two put it in opposite orders, each by more than any stated margin, and it's otherwise too close to tell if one is within that margin. Signs are counted likewise. A percentage is null where the mean size is within the margin. Agreement between methods doesn't show that they're right.", "quantities": [{"quantity": "the donor level, at which it stops being positive, in eV below the conduction-band bottom", "methods_and_checks": ["Each member is one guest atom in a supercell at one k-point, corrected for the cell's size, and usually by a larger cell in r²SCAN, which in narrow gaps has four. With VASP its structures were searched for in PBEsol and relaxed in r²SCAN, with rVV10 where that is named. The hybrids HSE06 and DD-RSH-CAM, in our DFT code, start mainly from those and from each other's, and r²SCAN's levels are set against HSE06's band edges, so the three aren't independent. Spin–orbit coupling is left out. Where an element has several sites, members may be on different ones. A value that isn't settled is left out, and the members' own records have further doubts. On 104 measured levels r²SCAN was 14% of the gap off on average, which passed our mark. It missed on 3d metals on a site and in Ge. On 105 measured levels HSE06 was 13% of the gap off on average, which passed our mark. It missed on 3d metals on a site, on interstitials and in Ge. On 98 measured levels DD-RSH-CAM was 16% of the gap off on average, which passed our mark. It missed on 3d metals on a site, on interstitials, in Ge, on single acceptors, on interstitial hydrogen and on 3d metals. The tests of the method as it's run here weren't blind: the calculation, and our rules for which values count, were refined after results on those cases had been seen, though nothing was fitted to them. In earlier blind tests against measurement, all three passed our mark on hydrogen and missed it on single donors, and r²SCAN passed it on 3d metals and missed it on single acceptors. A level in the gap is never negative, so the tally of signs says nothing here."], "members": [{"member": "YAl3N4 (Cm)", "note": "It is (+1/−1) in each method.", "r²SCAN": 0.81, "HSE06": 0.78, "DD-RSH-CAM": 0.8}, {"member": "Y2O3 (Ia-3)", "note": "It is (+1/−1) in each method.", "r²SCAN": 2.1, "HSE06": 1.93, "DD-RSH-CAM": 2.21}, {"member": "Y3Al5O12 (Ia-3d)", "r²SCAN": 2.9, "HSE06": 2.62, "DD-RSH-CAM": 3.12}, {"member": "YOF (R-3m)", "note": "It is (+1/−1) in each method.", "r²SCAN": 2.26, "HSE06": 2.04, "DD-RSH-CAM": 2.58}, {"member": "YF3 (Pnma)", "note": "It is (+1/−1) in each method.", "r²SCAN": 5.4, "HSE06": 5.01, "DD-RSH-CAM": 5.71}], "agreement": {"margin": 0.05, "all methods": {"on_each_member's_sign": {"agree": 5, "disagree": 0}, "on_each_pair's_order": {"agree": 10, "disagree": 0}}, "HSE06 against r²SCAN": {"on_each_member's_sign": {"agree": 5, "disagree": 0}, "on_each_pair's_order": {"agree": 10, "disagree": 0}, "mean_difference": -0.218, "mean_absolute_difference_as_percent_of_the_mean_size": 8.1, "mean_absolute_difference_in_changes_between_members_as_percent_of_their_mean_size": 8.3}, "DD-RSH-CAM against r²SCAN": {"on_each_member's_sign": {"agree": 5, "disagree": 0}, "on_each_pair's_order": {"agree": 10, "disagree": 0}, "mean_difference": 0.19, "mean_absolute_difference_as_percent_of_the_mean_size": 7.2, "mean_absolute_difference_in_changes_between_members_as_percent_of_their_mean_size": 8.6}}}, {"quantity": "the acceptor level, at which it turns negative, in eV above the valence-band top", "methods_and_checks": ["Each member is one guest atom in a supercell at one k-point, corrected for the cell's size, and usually by a larger cell in r²SCAN, which in narrow gaps has four. With VASP its structures were searched for in PBEsol and relaxed in r²SCAN, with rVV10 where that is named. The hybrids HSE06 and DD-RSH-CAM, in our DFT code, start mainly from those and from each other's, and r²SCAN's levels are set against HSE06's band edges, so the three aren't independent. Spin–orbit coupling is left out. Where an element has several sites, members may be on different ones. A value that isn't settled is left out, and the members' own records have further doubts. On 104 measured levels r²SCAN was 14% of the gap off on average, which passed our mark. It missed on 3d metals on a site and in Ge. On 105 measured levels HSE06 was 13% of the gap off on average, which passed our mark. It missed on 3d metals on a site, on interstitials and in Ge. On 98 measured levels DD-RSH-CAM was 16% of the gap off on average, which passed our mark. It missed on 3d metals on a site, on interstitials, in Ge, on single acceptors, on interstitial hydrogen and on 3d metals. The tests of the method as it's run here weren't blind: the calculation, and our rules for which values count, were refined after results on those cases had been seen, though nothing was fitted to them. In earlier blind tests against measurement, all three passed our mark on hydrogen and missed it on single donors, and r²SCAN passed it on 3d metals and missed it on single acceptors. A level in the gap is never negative, so the tally of signs says nothing here."], "members": [{"member": "YAl3N4 (Cm)", "note": "It is (+1/−1) in each method.", "r²SCAN": 2.9, "HSE06": 2.95, "DD-RSH-CAM": 3.46}, {"member": "Y2O3 (Ia-3)", "note": "It is (+1/−1) in each method.", "r²SCAN": 3.55, "HSE06": 3.72, "DD-RSH-CAM": 4.87}, {"member": "Y3Al5O12 (Ia-3d)", "r²SCAN": 4.11, "HSE06": 4.21, "DD-RSH-CAM": 5.46}, {"member": "YOF (R-3m)", "note": "It is (+1/−1) in each method.", "r²SCAN": 4.38, "HSE06": 4.6, "DD-RSH-CAM": 5.95}, {"member": "YF3 (Pnma)", "note": "It is (+1/−1) in each method.", "r²SCAN": 4.85, "HSE06": 5.22, "DD-RSH-CAM": 7.81}], "agreement": {"margin": 0.05, "all methods": {"on_each_member's_sign": {"agree": 5, "disagree": 0}, "on_each_pair's_order": {"agree": 10, "disagree": 0}}, "HSE06 against r²SCAN": {"on_each_member's_sign": {"agree": 5, "disagree": 0}, "on_each_pair's_order": {"agree": 10, "disagree": 0}, "mean_difference": 0.182, "mean_absolute_difference_as_percent_of_the_mean_size": 4.6, "mean_absolute_difference_in_changes_between_members_as_percent_of_their_mean_size": 16.1}, "DD-RSH-CAM against r²SCAN": {"on_each_member's_sign": {"agree": 5, "disagree": 0}, "on_each_pair's_order": {"agree": 10, "disagree": 0}, "mean_difference": 1.55, "mean_absolute_difference_as_percent_of_the_mean_size": 39.2, "mean_absolute_difference_in_changes_between_members_as_percent_of_their_mean_size": 106.8}}}, {"quantity": "formation energy from the elements at 0 K, with the Fermi level in mid-gap, in eV", "methods_and_checks": ["The guest comes from its element at 0 K, and any atom that it replaces returns to its own, so no compound limits their chemical potentials. The Fermi level is in the middle of HSE06's gap, and each method has its own lowest charge there. The elements have r²SCAN's structures and magnetic orders in each method, but for weak moments and moves worth under 0.05 eV, and any change that r²SCAN found in a larger supercell is added in each. Unless it's noted otherwise, the r²SCAN and rev-vdW-DF2 values are VASP's, shifted by our DFT code's difference from it on single points in r²SCAN. The HSE06 value comes from the same code and supercells as its levels, with no dispersion forces. The rev-vdW-DF2 value comes from single points in VASP on r²SCAN's structures and spins, at each charge within 0.5 eV of the lowest in r²SCAN. HSE06's and rev-vdW-DF2's formation energies haven't been checked against measurements."], "members": [{"member": "YAl3N4 (Cm)", "note": "HSE06's value rests on elemental Y, and a hybrid is poorly suited to a metal with partly filled d bands.", "r²SCAN": 3.76, "HSE06": 3.69, "rev-vdW-DF2": 3.46}, {"member": "Y2O3 (Ia-3)", "note": "HSE06's value rests on elemental Y, and a hybrid is poorly suited to a metal with partly filled d bands.", "r²SCAN": 9.12, "HSE06": 8.64, "rev-vdW-DF2": 8.82}, {"member": "Y3Al5O12 (Ia-3d)", "note": "The shift of VASP's values is 0.27 eV downwards.", "r²SCAN": 12.08, "rev-vdW-DF2": 11.67}, {"member": "YOF (R-3m)", "note": "HSE06's value rests on elemental Y, and a hybrid is poorly suited to a metal with partly filled d bands. The shift of VASP's values is 0.25 eV downwards.", "r²SCAN": 9.22, "HSE06": 8.52, "rev-vdW-DF2": 8.93}, {"member": "YF3 (Pnma)", "note": "The charge in mid-gap is −1 in r²SCAN, +1 in HSE06, −1 in rev-vdW-DF2. HSE06's value rests on elemental Y, and a hybrid is poorly suited to a metal with partly filled d bands. The shift of VASP's values is 0.23 eV downwards.", "r²SCAN": 15.77, "HSE06": 15.18, "rev-vdW-DF2": 15.06}], "agreement": {"margin": 0.1, "all methods": {"on_each_member's_sign": {"agree": 5, "disagree": 0}, "on_each_pair's_order": {"agree": 9, "disagree": 1}}, "rev-vdW-DF2 against r²SCAN": {"on_each_member's_sign": {"agree": 5, "disagree": 0}, "on_each_pair's_order": {"agree": 9, "disagree": 0, "too_close_to_tell": 1}, "mean_difference": -0.402, "mean_absolute_difference_as_percent_of_the_mean_size": 4.0, "mean_absolute_difference_in_changes_between_members_as_percent_of_their_mean_size": 3.5}, "HSE06 against r²SCAN": {"on_each_member's_sign": {"agree": 4, "disagree": 0}, "on_each_pair's_order": {"agree": 5, "disagree": 0, "too_close_to_tell": 1}, "mean_difference": -0.46, "mean_absolute_difference_as_percent_of_the_mean_size": 4.9, "mean_absolute_difference_in_changes_between_members_as_percent_of_their_mean_size": 5.5}}}]}